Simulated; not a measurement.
{"formula": "MnCo6Al5", "space_group": "Cmmm", "property": "relaxed structure and formation energy", "method": {"name": "r²SCAN", "program": "dft", "known_error": "On magnetic metals in our tests, it missed measured formation enthalpies by 0.08 eV per atom and volumes by 2% on average."}, "notes": ["A learned potential took the relaxation's first steps, and DFT finished it. No distortion of lower symmetry was looked for, except any that an order of spins or orbitals brings, so the crystal may be unstable against one.", "The hull is built from a list of measured and predicted phases of these elements, in the same method. Most of those were relaxed by a learned potential and then loosely by DFT, which in a few left the potential's cell as it was.", "In our tests the cohesive energies of 22 transition metals missed by 0.4 eV per atom on average, and a compound carries its elements' errors in proportion.", "The states at the Fermi level are averaged over about 0.1 eV.", "A label such as Co1 counts that element's sites, in the structure's order.", "The formation energy is relative to antiferromagnetic δ-Mn (lower in r²SCAN than its usual form), ferromagnetic fcc Co (lower in r²SCAN than its usual form) and fcc Al.", "Our list of phases has no other structure of this formula, so none was compared.", "r²SCAN puts the magnetic metals Cr, Fe and Co too low in energy beside many of their compounds, so one that has been made can seem unstable, most of all where that element is among its competing phases. In our tests, the formation energies of CoSb, Co₂P, Zr₂Co, HfCo₂, FeGe, FeSi and Cr₃Si lay about 0.1 to 0.2 eV per atom above measured ones, but those of Pt's alloys with Cr or Fe (CrPt₃, FePt, FePt₃ and Fe₃Pt) lay about as far below.", "r²SCAN can give a metal moments that are too large, or that the real one lacks, and can choose the wrong order."], "values": {"formation_energy_eV_per_atom": -0.463, "energy_above_hull_meV_per_atom": 14, "cohesive_energy_eV_per_atom": 4.59, "band_gap_eV": 0.0, "states_at_fermi_level_per_eV_per_atom": 0.37, "unenhanced_sommerfeld_coefficient_mJ_per_K2_per_mol_of_atoms": 0.87, "density_g_per_cm3": 6.58, "volume_Å3_per_atom": 11.43, "magnetic_order": "antiferromagnetic", "kind_of_order_is_decided_in_this_method": true, "net_moment_μB_per_formula_unit": 0.0, "dimensions_of_bonding": 3, "is_polar": false, "nearest_neighbours_Å": {"Co–Al": 2.45, "Mn–Co": 2.46}, "neighbours": {"Mn": "8 Co (4 at 2.46 and 4 at 2.47 Å) and 6 Al (2 at 2.80 and 4 at 2.84 Å)", "Co1": "6 Al (4 at 2.45 and 2 at 2.46 Å), 2 Mn at 2.47 Å and 6 Co (1 at 2.77, 1 at 2.83 and 4 at 2.86 Å)", "Co2": "7 Al (1 at 2.45, 5 at 2.46 and 1 at 2.47 Å), 1 Mn at 2.46 Å and 6 Co (2 at 2.80, 2 at 2.85 and 2 at 2.86 Å)", "Al1": "8 Co (4 at 2.45 and 4 at 2.46 Å), 2 Mn at 2.80 Å and 4 Al at 2.86 Å", "Al2": "8 Co (2 at 2.45, 4 at 2.46 and 2 at 2.47 Å), 4 Al (2 at 2.80 and 2 at 2.88 Å) and 2 Mn at 2.84 Å", "Al3": "8 Co (2 at 2.45 and 6 at 2.46 Å) and 6 Al (2 at 2.80, 2 at 2.85 and 2 at 2.86 Å)"}, "lowest_mixture_of_other_formulas": [{"formula": "CoAl", "space_group": "Pm-3m", "share_of_atoms": 0.667, "formation_energy_eV_per_atom": -0.537, "structure_is_from": "the Materials Project"}, {"formula": "Co2MnAl", "space_group": "Fm-3m", "share_of_atoms": 0.333, "formation_energy_eV_per_atom": -0.356, "structure_is_from": "the Materials Project"}], "energy_above_that_mixture_meV_per_atom": 14}, "structure": {"cell": {"a": 4.036, "b": 12.123, "c": 5.604}, "sites": [["Mn", "2a", 0, 0, 0], ["Co", "4l", 0, 0.5, 0.2526], ["Co", "8n", 0, 0.1671, 0.2502], ["Al", "2d", 0, 0, 0.5], ["Al", "4i", 0, 0.3349, 0], ["Al", "4j", 0, 0.3329, 0.5]], "relaxed_in": "r²SCAN", "before_relaxation": {"source": "a calculated one from the Alexandria database", "space_group": "Cmmm", "cell": {"a": 4.039, "b": 12.126, "c": 5.7}, "sites": [["Mn", "2a", 0, 0, 0], ["Co", "4l", 0, 0.5, 0.2509], ["Co", "8n", 0, 0.1674, 0.2495], ["Al", "2d", 0, 0, 0.5], ["Al", "4i", 0, 0.3357, 0], ["Al", "4j", 0, 0.3336, 0.5]]}}, "notes_on_the_results": {"notes": ["The relaxed crystal is itself among the listed phases, one from Alexandria."]}, "run_times": {"relaxation_and_ground_state": ["The learned potential PET-OMat, first guess at the structure, which DFT may not use (12 atoms): 11 s on 4 vCPUs (AMD EPYC).", "r²SCAN single point (12 atoms, 72 k-points, spin-polarised): 39 s on 4 vCPUs (AMD EPYC).", "r²SCAN single point, 18 runs (spin-polarised): from 16 s (12 atoms, 384 k-points, light settings) to 70 s (24 atoms, 288 k-points) on 16 vCPUs, summing to 11 min.", "r²SCAN relaxation, 3 runs (spin-polarised): from 52 s (12 atoms, 270 k-points, 4 steps) to 99 s (24 atoms, 140 k-points, 5 steps) on 16 vCPUs (AMD EPYC), summing to 4.1 min.", "r²SCAN single point with band energies (24 atoms, 288 k-points, bands at 147 k-points, spin-polarised): 1.9 min on 16 vCPUs (Intel Xeon).", "Together these used 4.7 vCPU-hours."]}}